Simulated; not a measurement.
{"formula": "Y2TeO6", "space_group": "P2_12_12_1", "property": "lattice thermal conductivity", "of": {"temperature_K": 300}, "method": {"name": "the phonons' Boltzmann equation with three-phonon, four-phonon and isotope scattering, and wave-like tunnelling between branches, on forces from r²SCAN", "program": "The DFT code, phono3py 4.13 and FourPhonon 1.3, with our own scripts for the force constants", "known_error": "In our test of r²SCAN near 300 K on 44 crystals that are bonded in three dimensions, it lay typically 13% above single crystals' measured values and 50% above polycrystals', and one in ten was off by a factor of 2."}, "notes": ["The conductivity is a mean over directions, for the perfect lattice as it is at 0 K, whether or not that survives to this temperature.", "The force constants were fitted to the forces in 70 randomly displaced supercells, with Born charges found by perturbation theory with r²SCAN.", "The strongest bonds set the cubic forces' share, which says little of a loosely held atom.", "The carriers' medians are weighted by the heat that each mode carries, and that of the free path needn't be the product of the other two. These medians follow whichever modes still carry the heat, so more scattering can raise them.", "Branches are counted from the lowest at each wavevector.", "The phonons' mesh has 175 wavevectors, and a listed mode's share of the heat is that of all its equivalent wavevectors together. The modes nearest Γ also stand for the longer waves that the mesh misses, so their shares, and those of the lowest frequencies, depend on the mesh.", "Tunnelling between branches is in the conductivity, and is left out of the shares of the heat and of the medians.", "The grains' walls are taken to scatter every phonon. The values by axis within one grain have the bulk crystal's tunnelling.", "An element's sites are numbered in the order in which the structure lists them.", "Wavevectors q are in the reciprocal axes of the conventional cell.", "The values leave out spin–orbit coupling.", "The remaining notes are on the crystal's structure and ground state.", "The gap in r²SCAN is typically 20 to 30% too narrow, by our tests."], "caution": "The crystal's structure or ground state is in some doubt; see the notes after the results.", "values": {"conductivity_W_per_m_K": 4.3, "conductivity_by_axis_W_per_m_K": {"a": 4.6, "b": 4.2, "c": 4.2}, "isotopically_pure_conductivity_W_per_m_K": 4.4, "conductivity_in_100_nm_grains_W_per_m_K": 2.9, "conductivity_by_axis_within_one_100_nm_grain_W_per_m_K": {"a": 3.0, "b": 2.8, "c": 2.8}, "frequency_below_which_heat_is_carried_in_100_nm_grains_cm-1": {"50%": 68, "90%": 159}, "percent_of_heat_by_the_lowest_three_branches_in_100_nm_grains": 66, "lattice_thermal_diffusivity_mm2_per_s": 1.8, "isochoric_heat_capacity_MJ_per_m3_K": 2.37, "heat_carriers": {"median_free_path_nm": 47, "median_speed_km_per_s": 3.2, "median_lifetime_ps": 12, "percent_of_heat_capacity_that_carries_half_the_heat": 0.5}, "frequency_below_which_heat_is_carried_cm-1": {"50%": 59, "90%": 117}, "percent_of_heat_by_frequency_cm-1": {"0 to 40": 24, "40 to 60": 31, "60 to 80": 22, "80 to 100": 8, "100 to 120": 5, "120 to 140": 2, "140 to 160": 1, "160 to 180": 1, "180 to 200": 1, "over 200": 4}, "percent_of_heat_by_branch": {"1": 29, "2": 25, "3": 23, "4": 4, "5": 3, "6": 2, "7 to 108": 15}, "modes_that_carry_the_most_heat": [{"branch": 3, "at": "q = (1/7, 0, 0)", "equivalent_wavevectors": 2, "frequency_cm-1": 59, "speed_km_per_s": 6.2, "lifetime_ps": 24, "percent_of_heat": 5.0}, {"branch": 3, "at": "q = (0, 1/5, 0)", "equivalent_wavevectors": 2, "frequency_cm-1": 46, "speed_km_per_s": 6.1, "lifetime_ps": 22, "percent_of_heat": 3.5}, {"branch": 3, "at": "q = (0, 0, 1/5)", "equivalent_wavevectors": 2, "frequency_cm-1": 42, "speed_km_per_s": 6.0, "lifetime_ps": 24, "percent_of_heat": 3.3}, {"branch": 1, "at": "q = (1/7, 1/5, 1/5)", "equivalent_wavevectors": 8, "frequency_cm-1": 43, "speed_km_per_s": 3.0, "lifetime_ps": 25, "percent_of_heat": 3.3}, {"branch": 1, "at": "q = (0, 1/5, 1/5)", "equivalent_wavevectors": 4, "frequency_cm-1": 35, "speed_km_per_s": 3.5, "lifetime_ps": 32, "percent_of_heat": 2.9}, {"branch": 2, "at": "q = (1/7, 1/5, 1/5)", "equivalent_wavevectors": 8, "frequency_cm-1": 46, "speed_km_per_s": 3.3, "lifetime_ps": 18, "percent_of_heat": 2.8}, {"branch": 1, "at": "q = (1/7, 0, 1/5)", "equivalent_wavevectors": 4, "frequency_cm-1": 37, "speed_km_per_s": 3.2, "lifetime_ps": 32, "percent_of_heat": 2.8}, {"branch": 3, "at": "q = (0, 1/5, 1/5)", "equivalent_wavevectors": 4, "frequency_cm-1": 60, "speed_km_per_s": 5.6, "lifetime_ps": 12, "percent_of_heat": 2.6}], "heat_capacity_weighted_anharmonic_linewidth_percent_of_frequency": 1.6, "cubic_forces_at_classical_thermal_displacements_percent_of_harmonic": 13, "four_phonon_percent_of_heat_carrying_phonons_scattering": 3, "tunnelling_percent_of_conductivity": 8}, "structure": {"cell": {"a": 5.264, "b": 9.074, "c": 9.944}, "sites": [["Y", "4a", 0.02, 0.1037, 0.4619], ["Y", "4a", 0.0381, 0.2173, 0.8649], ["Te", "4a", 0.0386, 0.4949, 0.352], ["O", "4a", 0.0858, 0.8452, 0.0289], ["O", "4a", 0.1676, 0.9482, 0.2985], ["O", "4a", 0.1824, 0.6402, 0.8214], ["O", "4a", 0.1874, 0.6402, 0.2386], ["O", "4a", 0.2321, 0.1139, 0.0701], ["O", "4a", 0.2428, 0.5853, 0.4944]], "relaxed_in": "r²SCAN", "starting_structure": "a measured one from the Crystallography Open Database"}, "ground_state": {"method": "r²SCAN", "program": "dft", "energy_above_hull_meV_per_atom": 0, "magnetic_order": "none"}, "notes_on_the_results": {"notes": ["The conductivity would be 3% higher without four-phonon scattering, and unchanged in the relaxation-time approximation.", "Our own correction for the longest sound waves, which phono3py's mesh samples poorly, gives 18% of the conductivity.", "Tunnelling isn't calculated again for the mean values without four-phonon scattering, with one isotope of each element and in grains, but is held at 0.36 W/(m K).", "By the fitted force constants, the lowest optical mode at Γ is 85 cm⁻¹, moving the atoms mostly along c, with 37% of its kinetic energy on Y (28% on Y1), 36% on Te and 27% on O; and the lowest mode of the waves that double the cell, at q = (0, 0, 1/2), is 54 cm⁻¹, moving the atoms mostly along b, with 46% of its kinetic energy on Y (25% on Y1 and 21% on Y2), 32% on Te and 22% on O.", "A separate calculation of its harmonic spectrum, by frozen waves, found no imaginary mode at its own wavevectors.", "The remaining notes are on the crystal's structure and ground state.", "Learned potentials relaxed some other structures of this formula and put them higher, and DFT didn't calculate them, so one may still be lower."]}, "run_times": {"this_property": ["Drawing of randomly displaced supercells: 4 s on 4 vCPUs (AMD EPYC).", "r²SCAN single point, 74 runs: from 15 s (108 atoms, 4 k-points) to 66 s (144 atoms, 4 k-points) on 16 vCPUs, summing to 39 min.", "r²SCAN DFPT permittivity and Born charges with their ground state (36 atoms, 24 k-points, further k-points of its own for the field's response): 56 s on 16 vCPUs (AMD EPYC).", "phono3py and FourPhonon, phonon Boltzmann transport with three-phonon scattering and randomly sampled four-phonon processes, after a fit of force constants to given forces (36 atoms, 175 three-phonon q-points): 11 min on 16 vCPUs (Intel Xeon).", "Together these used 14 vCPU-hours."]}}